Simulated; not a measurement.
{"series": "On fluorides and fluorinated surfaces, SiCl₃(CH₃) hands one Cl to a metal atom, and leaves with one of the surface's halogen atoms", "what_changes": "the surface", "about": "These values are gathered from the members' own records, and the series may have further members that aren't given here. A pair of members is compared in the methods that have both. The methods disagree on it if two put it in opposite orders, each by more than any stated margin, and it's otherwise too close to tell if one is within that margin. Signs are counted likewise. A percentage is null where the mean size is within the margin. Agreement between methods doesn't show that they're right.", "quantities": [{"quantity": "the barrier from the lowest earlier minimum on the surface to the saddle, in eV", "methods_and_checks": [{"for": ["GaF₃(01-12) at its fivefold site", "HfF₄(100)", "InF₃(01-12)", "LaF₃(0001)", "LiF(100)", "MgF₂(110)", "ScF₃(100) at its fivefold site", "SnF₄(001)", "ZnF₂(110)", "amorphous AlOF", "amorphous Al₂O₃ with 7.2 F per nm²", "amorphous HfF₄", "amorphous HfO₂ with 6.7 F per nm²", "fluorinated bixbyite In₂O₃(111), with 3.4 F per nm²", "fluorinated monoclinic HfO₂(-111), with 18.3 F per nm²", "fluorinated monoclinic ZrO₂(-111), with 18.0 F per nm²", "fluorinated wurtzite ZnO(10-10), with 11.9 F per nm²", "fluorinated α-Al₂O₃(0001), with 10.2 F per nm²", "fluorinated α-Al₂O₃(0001), with 15.3 F per nm²", "α-AlF₃(01-12) at its fivefold site", "α-AlF₃(01-12) at its sixfold site", "α-AlF₃(01-12) with one added AlF₃ unit", "β-ZrF₄(-111)", "β-ZrF₄(100)", "β-ZrF₄(100) with one added ZrF₄ unit"], "about": "A model of a step in thermal atomic layer etching. Materials and reagents are varied systematically, so this pair needn't be a known or workable etch. A star marks what is bound to the surface. Each gas is the one written molecule, though some would condense or form dimers, as those of Al and Ga do strongly. Plane-wave PAW DFT on slabs in the DFT code, with no zero-point terms. A learned potential proposed the structures, r²SCAN+rVV10 converged them, and any other method is a single point on those. This sort missed our check against the temperatures at which chlorosilanes begin to exchange Cl for F on fluoride powders, which tests only an order. Over 14 cases, the path's highest point over the free reagent in r²SCAN+rVV10 put 16 of 22 like pairs (73%) in the measured order, where the mark was 75% and chance gives 50%. No other reagent or sort of surface was tested. Si(CH₃)₄, which doesn't react, lay above SiCl₄ on 5 of the 5 fluorides that have both values, where the mark was 5 of 6. No single step's measured barrier was found. RPBE has no dispersion term, so can put a state that dispersion binds, as it does a large adsorbed molecule, far too high. The methods' agreement is therefore also counted without it. A search with twice the effort and another seed led DFT to a highest saddle or a product over 0.1 eV lower in 8 of 28 repeated cases (by up to 1.19 eV), and to another sort of outcome in 3. On bare oxides alone, it found a lower one in 4 of 7. "}, {"for": ["amorphous SiO₂ with 4.1 F per nm²", "α-cristobalite SiO₂(101) with 4.9 F per nm²", "β-Si₃N₄(0001) with 6.0 F and 6.0 NH per nm²"], "about": "A model of a step in thermal atomic layer etching. Materials and reagents are varied systematically, so this pair needn't be a known or workable etch. A star marks what is bound to the surface. Each gas is the one written molecule, though some would condense or form dimers, as those of Al and Ga do strongly. Plane-wave PAW DFT on slabs in the DFT code, with no zero-point terms. A learned potential proposed the structures, r²SCAN+rVV10 converged them, and any other method is a single point on those. This sort missed our check against the temperatures at which chlorosilanes begin to exchange Cl for F on fluoride powders, which tests only an order. Over 14 cases, the path's highest point over the free reagent in r²SCAN+rVV10 put 16 of 22 like pairs (73%) in the measured order, where the mark was 75% and chance gives 50%. No other reagent or sort of surface was tested. Si(CH₃)₄, which doesn't react, lay above SiCl₄ on 5 of the 5 fluorides that have both values, where the mark was 5 of 6. No single step's measured barrier was found. RPBE has no dispersion term, so can put a state that dispersion binds, as it does a large adsorbed molecule, far too high. The methods' agreement is therefore also counted without it. A value “on a cluster” is a hybrid's on the slab, corrected to the named method on a cluster that is cut from it, and so isn't independent of that hybrid's. A search with twice the effort and another seed led DFT to a highest saddle or a product over 0.1 eV lower in 8 of 28 repeated cases (by up to 1.19 eV), and to another sort of outcome in 3. On bare oxides alone, it found a lower one in 4 of 7. "}], "members": [{"member": "GaF₃(01-12) at its fivefold site", "note": "F* + SiCl₃(CH₃) → Cl* + SiFCl₂(CH₃). Si goes to a terminal F that isn't bonded to that Ga atom. Once the gas had left, the ligand moved to another atom.", "r²SCAN+rVV10": 0.41, "HSE06-D3(BJ)": 0.46, "rev-vdW-DF2": 0.44, "RPBE": 0.59, "ωB97M-V": 0.4}, {"member": "HfF₄(100)", "note": "F* + SiCl₃(CH₃) → Cl* + SiFCl₂(CH₃). Si goes to a terminal F of the same Hf atom.", "r²SCAN+rVV10": 0.86, "HSE06-D3(BJ)": 0.85, "rev-vdW-DF2": 0.8, "RPBE": 0.8, "ωB97M-V": 0.87}, {"member": "InF₃(01-12)", "note": "F* + SiCl₃(CH₃) → Cl* + SiFCl₂(CH₃). Si goes to a bridging F of the same In atom.", "r²SCAN+rVV10": 0.35, "HSE06-D3(BJ)": 0.34, "rev-vdW-DF2": 0.31, "RPBE": 0.41, "ωB97M-V": 0.34}, {"member": "LaF₃(0001)", "note": "F* + SiCl₃(CH₃) → Cl* + SiFCl₂(CH₃). Si goes to a bridging F of the same La atom. Its own record lists a doubt.", "r²SCAN+rVV10": 0.26, "HSE06-D3(BJ)": 0.22, "rev-vdW-DF2": 0.29, "RPBE": 0.52, "ωB97M-V": 0.24}, {"member": "LiF(100)", "note": "F* + SiCl₃(CH₃) → Cl* + SiFCl₂(CH₃). Si goes to a bridging F of the same Li atom. In r²SCAN+rVV10 this path's own products lie 0.9 eV above the saddle. In r²SCAN+rVV10 another proposed path, which wasn't followed, has a saddle 0.2 eV lower. Its path ends far above the lowest product."}, {"member": "MgF₂(110)", "note": "F* + SiCl₃(CH₃) → Cl* + SiFCl₂(CH₃). Si goes to a bridging F that isn't bonded to that Mg atom. Once the gas had left, the ligand moved to another atom.", "r²SCAN+rVV10": 0.84, "HSE06-D3(BJ)": 0.84, "rev-vdW-DF2": 0.8, "RPBE": 0.91, "ωB97M-V": 0.82}, {"member": "ScF₃(100) at its fivefold site", "note": "F* + SiCl₃(CH₃) → Cl* + SiFCl₂(CH₃). Si goes to a terminal F that isn't bonded to that Sc atom. Its own record lists a doubt. It counts from the gas bound at another site.", "r²SCAN+rVV10": 0.3, "HSE06-D3(BJ)": 0.37, "rev-vdW-DF2": 0.35, "RPBE": 0.69, "ωB97M-V": 0.27}, {"member": "SnF₄(001)", "note": "F* + SiCl₃(CH₃) → Cl* + SiFCl₂(CH₃). Si goes to a terminal F of the same Sn atom.", "r²SCAN+rVV10": 0.89, "rev-vdW-DF2": 0.8, "RPBE": 1.11, "ωB97M-V": 0.91}, {"member": "ZnF₂(110)", "note": "F* + SiCl₃(CH₃) → Cl* + SiFCl₂(CH₃). Si goes to a bridging F that isn't bonded to that Zn atom.", "r²SCAN+rVV10": 0.8, "HSE06-D3(BJ)": 0.78, "rev-vdW-DF2": 0.73, "RPBE": 0.78, "ωB97M-V": 0.74}, {"member": "amorphous AlOF", "note": "F* + SiCl₃(CH₃) → Cl* + SiFCl₂(CH₃). Si goes to a bridging F of the same Al atom. Its starting surface lies 0.2 eV above its lowest form. Its own record lists a doubt. It counts from the gas bound at another site.", "r²SCAN+rVV10": 1.11, "HSE06-D3(BJ)": 1.18, "rev-vdW-DF2": 1.1, "RPBE": 1.51, "ωB97M-V": 1.04}, {"member": "amorphous Al₂O₃ with 7.2 F per nm²", "note": "F* + SiCl₃(CH₃) → Cl* + SiFCl₂(CH₃). Si goes to a terminal F of the same Al atom. It's on the prepared surface, which can rebuild to a lower form. Its own record lists a doubt. It counts from the gas bound at another site.", "r²SCAN+rVV10": 0.68, "HSE06-D3(BJ)": 0.75, "rev-vdW-DF2": 0.68, "RPBE": 0.7, "ωB97M-V": 0.72}, {"member": "amorphous HfF₄", "note": "F* + SiCl₃(CH₃) → Cl* + SiFCl₂(CH₃). Si goes to a terminal F of the same Hf atom. Its own record lists a doubt.", "r²SCAN+rVV10": 0.61, "HSE06-D3(BJ)": 0.61, "rev-vdW-DF2": 0.58, "RPBE": 0.76, "ωB97M-V": 0.62}, {"member": "amorphous HfO₂ with 6.7 F per nm²", "note": "F* + SiCl₃(CH₃) → Cl* + SiFCl₂(CH₃). Si goes to a terminal F of the same Hf atom. The whole face can rebuild to a lower form. Its starting surface lies 0.2 eV above its lowest form. Its own record lists a doubt. It counts from the gas bound at another site.", "r²SCAN+rVV10": 0.85, "HSE06-D3(BJ)": 0.91, "rev-vdW-DF2": 0.84, "RPBE": 0.75, "ωB97M-V": 0.85}, {"member": "amorphous SiO₂ with 4.1 F per nm²", "note": "F* + SiCl₃(CH₃) → Cl* + SiFCl₂(CH₃). Si goes to a terminal F of the same Si atom. It's on the prepared surface, which can rebuild to a lower form. Its own record lists a doubt.", "r²SCAN+rVV10": 1.95, "CCSD(T) on a cluster": 2.18, "HSE06-D3(BJ)": 2.02, "rev-vdW-DF2": 1.87, "RPBE": 2.01, "ωB97M-V": 1.98}, {"member": "fluorinated bixbyite In₂O₃(111), with 3.4 F per nm²", "note": "F* + SiCl₃(CH₃) → Cl* + SiFCl₂(CH₃). Si goes to a bridging F of the same In atom. Its own record lists a doubt. It counts from the gas bound at another site. ", "r²SCAN+rVV10": 1.11, "HSE06-D3(BJ)": 1.12, "rev-vdW-DF2": 1.13, "RPBE": 1.4, "ωB97M-V": 1.1}, {"member": "fluorinated monoclinic HfO₂(-111), with 18.3 F per nm²", "note": "F* + SiCl₃(CH₃) → Cl* + SiFCl₂(CH₃). Si goes to a terminal F of the same Hf atom. In r²SCAN+rVV10 this path's own products lie 0.2 eV above the saddle. It's on the prepared surface, which can rebuild to a lower form. Its own record lists a doubt.", "r²SCAN+rVV10": 1.04, "HSE06-D3(BJ)": 1.11, "rev-vdW-DF2": 1.08, "RPBE": 1.56, "ωB97M-V": 1.03}, {"member": "fluorinated monoclinic ZrO₂(-111), with 18.0 F per nm²", "note": "F* + SiCl₃(CH₃) → Cl* + SiFCl₂(CH₃). Si goes to a terminal F that isn't bonded to that Zr atom. The path starts after a move of one of the surface's F, whose barrier is unknown. It's on the prepared surface, which can rebuild to a lower form. Its own record lists a doubt.", "r²SCAN+rVV10": 0.83, "HSE06-D3(BJ)": 0.9, "RPBE": 1.9, "ωB97M-V": 0.76}, {"member": "fluorinated wurtzite ZnO(10-10), with 11.9 F per nm²", "note": "F* + SiCl₃(CH₃) → Cl* + SiFCl₂(CH₃). Si goes to a bridging F of the same Zn atom. It's on the prepared surface, which can rebuild to a lower form.", "r²SCAN+rVV10": 0.54, "HSE06-D3(BJ)": 0.61, "rev-vdW-DF2": 0.6, "RPBE": 0.82, "ωB97M-V": 0.58}, {"member": "fluorinated α-Al₂O₃(0001), with 10.2 F per nm²", "note": "F* + SiCl₃(CH₃) → Cl* + SiFCl₂(CH₃). Si goes to a terminal F of the same Al atom. It's on the prepared surface, which can rebuild to a lower form. Its own record lists a doubt. It counts from the gas bound at another site.", "r²SCAN+rVV10": 0.59, "HSE06-D3(BJ)": 0.57, "rev-vdW-DF2": 0.53, "RPBE": 0.53, "ωB97M-V": 0.6}, {"member": "fluorinated α-Al₂O₃(0001), with 15.3 F per nm²", "note": "F* + SiCl₃(CH₃) → Cl* + SiFCl₂(CH₃). Si goes to a bridging F of the same Al atom. The path also pulls the metal atom from its site. No path was converged up to one of its minima, so a higher saddle may lie there. Its path ends far above the lowest product."}, {"member": "α-AlF₃(01-12) at its fivefold site", "note": "F* + SiCl₃(CH₃) → Cl* + SiFCl₂(CH₃). Si goes to a terminal F that isn't bonded to that Al atom. In r²SCAN+rVV10 this path's own products lie 0.4 eV above the saddle. Once the gas had left, the ligand moved to another atom.", "r²SCAN+rVV10": 0.29, "HSE06-D3(BJ)": 0.36, "rev-vdW-DF2": 0.34, "RPBE": 0.81, "ωB97M-V": 0.29}, {"member": "α-AlF₃(01-12) at its sixfold site", "note": "F* + SiCl₃(CH₃) → Cl* + SiFCl₂(CH₃). Si goes to a terminal F of the same Al atom. The path starts after a move of one of the surface's F, whose barrier is unknown. No path was converged up to one of its minima, so a higher saddle may lie there. Its path's highest saddle is another motion's."}, {"member": "α-AlF₃(01-12) with one added AlF₃ unit", "note": "F* + SiCl₃(CH₃) → Cl* + SiFCl₂(CH₃). Si goes to a terminal F of the same Al atom. Its own record lists a doubt. It counts from the gas bound at another site.", "r²SCAN+rVV10": 1.59, "HSE06-D3(BJ)": 1.59, "rev-vdW-DF2": 1.49, "RPBE": 1.08, "ωB97M-V": 1.6}, {"member": "α-cristobalite SiO₂(101) with 4.9 F per nm²", "note": "F* + SiCl₃(CH₃) → Cl* + SiFCl₂(CH₃). Si goes to a terminal F of the same Si atom.", "r²SCAN+rVV10": 2.07, "CCSD(T) on a cluster": 2.25, "HSE06-D3(BJ)": 2.1, "rev-vdW-DF2": 1.97, "RPBE": 2.26, "ωB97M-V": 2.06}, {"member": "β-Si₃N₄(0001) with 6.0 F and 6.0 NH per nm²", "note": "F* + SiCl₃(CH₃) → Cl* + SiFCl₂(CH₃). Si goes to a terminal F of the same Si atom. Its own record lists a doubt.", "r²SCAN+rVV10": 2.33, "CCSD(T) on a cluster": 2.47, "HSE06-D3(BJ)": 2.33, "rev-vdW-DF2": 2.25, "RPBE": 2.92, "ωB97M-V": 2.3}, {"member": "β-ZrF₄(-111)", "note": "F* + SiCl₃(CH₃) → Cl* + SiFCl₂(CH₃). Si goes to a terminal F of the same Zr atom.", "r²SCAN+rVV10": 0.97, "HSE06-D3(BJ)": 0.98, "rev-vdW-DF2": 0.94, "RPBE": 0.81, "ωB97M-V": 1.03}, {"member": "β-ZrF₄(100)", "note": "F* + SiCl₃(CH₃) → Cl* + SiFCl₂(CH₃). Si goes to a terminal F of the same Zr atom.", "r²SCAN+rVV10": 0.87, "HSE06-D3(BJ)": 0.88, "rev-vdW-DF2": 0.82, "RPBE": 0.83, "ωB97M-V": 0.9}, {"member": "β-ZrF₄(100) with one added ZrF₄ unit", "note": "F* + SiCl₃(CH₃) → Cl* + SiFCl₂(CH₃). Si goes to a terminal F of the same Zr atom. Its starting surface lies 0.1 eV above its lowest form. Its own record lists a doubt. It counts from the gas bound at another site.", "r²SCAN+rVV10": 0.81, "HSE06-D3(BJ)": 0.84, "rev-vdW-DF2": 0.74, "RPBE": 0.47, "ωB97M-V": 0.85}]}, {"quantity": "the largest rise on the whole way from the reactants to the products, any desorption included, in eV", "methods_and_checks": [{"for": ["GaF₃(01-12) at its fivefold site", "HfF₄(100)", "InF₃(01-12)", "LaF₃(0001)", "LiF(100)", "MgF₂(110)", "ScF₃(100) at its fivefold site", "SnF₄(001)", "ZnF₂(110)", "amorphous AlOF", "amorphous Al₂O₃ with 7.2 F per nm²", "amorphous HfF₄", "amorphous HfO₂ with 6.7 F per nm²", "fluorinated bixbyite In₂O₃(111), with 3.4 F per nm²", "fluorinated monoclinic HfO₂(-111), with 18.3 F per nm²", "fluorinated monoclinic ZrO₂(-111), with 18.0 F per nm²", "fluorinated wurtzite ZnO(10-10), with 11.9 F per nm²", "fluorinated α-Al₂O₃(0001), with 10.2 F per nm²", "fluorinated α-Al₂O₃(0001), with 15.3 F per nm²", "α-AlF₃(01-12) at its fivefold site", "α-AlF₃(01-12) at its sixfold site", "α-AlF₃(01-12) with one added AlF₃ unit", "β-ZrF₄(-111)", "β-ZrF₄(100)", "β-ZrF₄(100) with one added ZrF₄ unit"], "about": "A model of a step in thermal atomic layer etching. Materials and reagents are varied systematically, so this pair needn't be a known or workable etch. A star marks what is bound to the surface. Each gas is the one written molecule, though some would condense or form dimers, as those of Al and Ga do strongly. Plane-wave PAW DFT on slabs in the DFT code, with no zero-point terms. A learned potential proposed the structures, r²SCAN+rVV10 converged them, and any other method is a single point on those. This sort missed our check against the temperatures at which chlorosilanes begin to exchange Cl for F on fluoride powders, which tests only an order. Over 14 cases, the path's highest point over the free reagent in r²SCAN+rVV10 put 16 of 22 like pairs (73%) in the measured order, where the mark was 75% and chance gives 50%. No other reagent or sort of surface was tested. Si(CH₃)₄, which doesn't react, lay above SiCl₄ on 5 of the 5 fluorides that have both values, where the mark was 5 of 6. No single step's measured barrier was found. RPBE has no dispersion term, so can put a state that dispersion binds, as it does a large adsorbed molecule, far too high. The methods' agreement is therefore also counted without it. A search with twice the effort and another seed led DFT to a highest saddle or a product over 0.1 eV lower in 8 of 28 repeated cases (by up to 1.19 eV), and to another sort of outcome in 3. On bare oxides alone, it found a lower one in 4 of 7. "}, {"for": ["amorphous SiO₂ with 4.1 F per nm²", "α-cristobalite SiO₂(101) with 4.9 F per nm²", "β-Si₃N₄(0001) with 6.0 F and 6.0 NH per nm²"], "about": "A model of a step in thermal atomic layer etching. Materials and reagents are varied systematically, so this pair needn't be a known or workable etch. A star marks what is bound to the surface. Each gas is the one written molecule, though some would condense or form dimers, as those of Al and Ga do strongly. Plane-wave PAW DFT on slabs in the DFT code, with no zero-point terms. A learned potential proposed the structures, r²SCAN+rVV10 converged them, and any other method is a single point on those. This sort missed our check against the temperatures at which chlorosilanes begin to exchange Cl for F on fluoride powders, which tests only an order. Over 14 cases, the path's highest point over the free reagent in r²SCAN+rVV10 put 16 of 22 like pairs (73%) in the measured order, where the mark was 75% and chance gives 50%. No other reagent or sort of surface was tested. Si(CH₃)₄, which doesn't react, lay above SiCl₄ on 5 of the 5 fluorides that have both values, where the mark was 5 of 6. No single step's measured barrier was found. RPBE has no dispersion term, so can put a state that dispersion binds, as it does a large adsorbed molecule, far too high. The methods' agreement is therefore also counted without it. A value “on a cluster” is a hybrid's on the slab, corrected to the named method on a cluster that is cut from it, and so isn't independent of that hybrid's. A search with twice the effort and another seed led DFT to a highest saddle or a product over 0.1 eV lower in 8 of 28 repeated cases (by up to 1.19 eV), and to another sort of outcome in 3. On bare oxides alone, it found a lower one in 4 of 7. "}], "members": [{"member": "GaF₃(01-12) at its fivefold site", "note": "F* + SiCl₃(CH₃) → Cl* + SiFCl₂(CH₃). Si goes to a terminal F that isn't bonded to that Ga atom. Once the gas had left, the ligand moved to another atom. In r²SCAN+rVV10 it is the leaving molecule's desorption (with any later settling of the surface), after the exchange, from the most strongly bound state that a separate search found, into which no path was calculated. Along the path alone it's 0.74 eV.", "r²SCAN+rVV10": 0.89, "HSE06-D3(BJ)": 0.74, "rev-vdW-DF2": 0.66, "RPBE": 0.89, "ωB97M-V": 0.83}, {"member": "HfF₄(100)", "note": "F* + SiCl₃(CH₃) → Cl* + SiFCl₂(CH₃). Si goes to a terminal F of the same Hf atom. In r²SCAN+rVV10 it is the leaving molecule's desorption (with any later settling of the surface), after the exchange, from the most strongly bound state that a separate search found, into which no path was calculated. Along the path alone it's 0.86 eV.", "r²SCAN+rVV10": 0.97, "HSE06-D3(BJ)": 0.89, "rev-vdW-DF2": 0.8, "RPBE": 1.32, "ωB97M-V": 0.98}, {"member": "InF₃(01-12)", "note": "F* + SiCl₃(CH₃) → Cl* + SiFCl₂(CH₃). Si goes to a bridging F of the same In atom. In r²SCAN+rVV10 it is the leaving molecule's desorption (with any later settling of the surface), after the exchange, from the most strongly bound state that a separate search found, into which no path was calculated. Along the path alone it's 0.35 eV.", "r²SCAN+rVV10": 0.62, "HSE06-D3(BJ)": 0.53, "rev-vdW-DF2": 0.42, "RPBE": 0.81, "ωB97M-V": 0.59}, {"member": "LaF₃(0001)", "note": "F* + SiCl₃(CH₃) → Cl* + SiFCl₂(CH₃). Si goes to a bridging F of the same La atom. Its own record lists a doubt.", "r²SCAN+rVV10": 0.71, "HSE06-D3(BJ)": 0.77, "rev-vdW-DF2": 0.55, "RPBE": 0.87, "ωB97M-V": 0.74}, {"member": "LiF(100)", "note": "F* + SiCl₃(CH₃) → Cl* + SiFCl₂(CH₃). Si goes to a bridging F of the same Li atom. In r²SCAN+rVV10 this path's own products lie 0.9 eV above the saddle. In r²SCAN+rVV10 another proposed path, which wasn't followed, has a saddle 0.2 eV lower. Its path ends far above the lowest product."}, {"member": "MgF₂(110)", "note": "F* + SiCl₃(CH₃) → Cl* + SiFCl₂(CH₃). Si goes to a bridging F that isn't bonded to that Mg atom. Once the gas had left, the ligand moved to another atom. In r²SCAN+rVV10 it is the leaving molecule's desorption (with any later settling of the surface), after the exchange, from the most strongly bound state that a separate search found, into which no path was calculated. Along the path alone it's 0.84 eV.", "r²SCAN+rVV10": 1.17, "HSE06-D3(BJ)": 1.19, "rev-vdW-DF2": 0.97, "RPBE": 0.96, "ωB97M-V": 1.14}, {"member": "ScF₃(100) at its fivefold site", "note": "F* + SiCl₃(CH₃) → Cl* + SiFCl₂(CH₃). Si goes to a terminal F that isn't bonded to that Sc atom. In r²SCAN+rVV10 it is the leaving molecule's desorption (with any later settling of the surface), after the exchange, from the most strongly bound state that a separate search found, into which no path was calculated. Along the path alone it's 0.53 eV. Its own record lists a doubt. ", "HSE06-D3(BJ)": 0.97, "rev-vdW-DF2": 0.78, "RPBE": 0.85, "ωB97M-V": 0.96}, {"member": "SnF₄(001)", "note": "F* + SiCl₃(CH₃) → Cl* + SiFCl₂(CH₃). Si goes to a terminal F of the same Sn atom.", "r²SCAN+rVV10": 0.89, "rev-vdW-DF2": 0.8, "RPBE": 1.56, "ωB97M-V": 0.91}, {"member": "ZnF₂(110)", "note": "F* + SiCl₃(CH₃) → Cl* + SiFCl₂(CH₃). Si goes to a bridging F that isn't bonded to that Zn atom. In r²SCAN+rVV10 it is the leaving molecule's desorption (with any later settling of the surface), after the exchange, from the most strongly bound state that a separate search found, into which no path was calculated. Along the path alone it's 0.80 eV.", "r²SCAN+rVV10": 1.1, "HSE06-D3(BJ)": 1.04, "rev-vdW-DF2": 0.79, "RPBE": 1.0, "ωB97M-V": 1.0}, {"member": "amorphous AlOF", "note": "F* + SiCl₃(CH₃) → Cl* + SiFCl₂(CH₃). Si goes to a bridging F of the same Al atom. Its starting surface lies 0.2 eV above its lowest form. Its own record lists a doubt. It counts from the gas bound at another site.", "r²SCAN+rVV10": 1.11, "HSE06-D3(BJ)": 1.18, "rev-vdW-DF2": 1.1, "RPBE": 1.74, "ωB97M-V": 1.04}, {"member": "amorphous Al₂O₃ with 7.2 F per nm²", "note": "F* + SiCl₃(CH₃) → Cl* + SiFCl₂(CH₃). Si goes to a terminal F of the same Al atom. It's on the prepared surface, which can rebuild to a lower form. In r²SCAN+rVV10 it is the leaving molecule's desorption (with any later settling of the surface), after the exchange, from the most strongly bound state that a separate search found, into which no path was calculated. Along the path alone it's 0.68 eV. Its own record lists a doubt.", "r²SCAN+rVV10": 0.89, "HSE06-D3(BJ)": 0.92, "rev-vdW-DF2": 0.74, "RPBE": 0.81, "ωB97M-V": 0.9}, {"member": "amorphous HfF₄", "note": "F* + SiCl₃(CH₃) → Cl* + SiFCl₂(CH₃). Si goes to a terminal F of the same Hf atom. Its own record lists a doubt.", "r²SCAN+rVV10": 0.61, "HSE06-D3(BJ)": 0.61, "rev-vdW-DF2": 0.58, "RPBE": 1.07, "ωB97M-V": 0.62}, {"member": "amorphous HfO₂ with 6.7 F per nm²", "note": "No reliable value was found."}, {"member": "amorphous SiO₂ with 4.1 F per nm²", "note": "F* + SiCl₃(CH₃) → Cl* + SiFCl₂(CH₃). Si goes to a terminal F of the same Si atom. It's on the prepared surface, which can rebuild to a lower form. Its own record lists a doubt.", "r²SCAN+rVV10": 1.95, "CCSD(T) on a cluster": 2.18, "HSE06-D3(BJ)": 2.02, "rev-vdW-DF2": 1.87, "RPBE": 2.35, "ωB97M-V": 1.98}, {"member": "fluorinated bixbyite In₂O₃(111), with 3.4 F per nm²", "note": "F* + SiCl₃(CH₃) → Cl* + SiFCl₂(CH₃). Si goes to a bridging F of the same In atom. Its own record lists a doubt. It counts from the gas bound at another site. ", "r²SCAN+rVV10": 1.11, "HSE06-D3(BJ)": 1.12, "rev-vdW-DF2": 1.13, "RPBE": 1.71, "ωB97M-V": 1.1}, {"member": "fluorinated monoclinic HfO₂(-111), with 18.3 F per nm²", "note": "F* + SiCl₃(CH₃) → Cl* + SiFCl₂(CH₃). Si goes to a terminal F of the same Hf atom. In r²SCAN+rVV10 this path's own products lie 0.2 eV above the saddle. It's on the prepared surface, which can rebuild to a lower form. Its path ends far above the lowest product."}, {"member": "fluorinated monoclinic ZrO₂(-111), with 18.0 F per nm²", "note": "F* + SiCl₃(CH₃) → Cl* + SiFCl₂(CH₃). Si goes to a terminal F that isn't bonded to that Zr atom. The path starts after a move of one of the surface's F, whose barrier is unknown. It's on the prepared surface, which can rebuild to a lower form. Its own record lists a doubt.", "r²SCAN+rVV10": 0.83, "HSE06-D3(BJ)": 0.9, "RPBE": 2.23, "ωB97M-V": 0.76}, {"member": "fluorinated wurtzite ZnO(10-10), with 11.9 F per nm²", "note": "F* + SiCl₃(CH₃) → Cl* + SiFCl₂(CH₃). Si goes to a bridging F of the same Zn atom. It's on the prepared surface, which can rebuild to a lower form. In r²SCAN+rVV10 it is the leaving molecule's desorption (with any later settling of the surface), after the exchange, from the most strongly bound state that a separate search found, into which no path was calculated. Along the path alone it's 0.54 eV.", "r²SCAN+rVV10": 0.67, "HSE06-D3(BJ)": 0.64, "rev-vdW-DF2": 0.6, "RPBE": 1.23, "ωB97M-V": 0.65}, {"member": "fluorinated α-Al₂O₃(0001), with 10.2 F per nm²", "note": "F* + SiCl₃(CH₃) → Cl* + SiFCl₂(CH₃). Si goes to a terminal F of the same Al atom. It's on the prepared surface, which can rebuild to a lower form. In r²SCAN+rVV10 it is the leaving molecule's desorption (with any later settling of the surface), after the exchange, from the most strongly bound state that a separate search found, into which no path was calculated. Along the path alone it's 0.59 eV. Its own record lists a doubt.", "r²SCAN+rVV10": 0.76, "HSE06-D3(BJ)": 0.73, "rev-vdW-DF2": 0.58, "RPBE": 1.0, "ωB97M-V": 0.77}, {"member": "fluorinated α-Al₂O₃(0001), with 15.3 F per nm²", "note": "F* + SiCl₃(CH₃) → Cl* + SiFCl₂(CH₃). Si goes to a bridging F of the same Al atom. The path also pulls the metal atom from its site. No path was converged up to one of its minima, so a higher saddle may lie there. Its path ends far above the lowest product."}, {"member": "α-AlF₃(01-12) at its fivefold site", "note": "F* + SiCl₃(CH₃) → Cl* + SiFCl₂(CH₃). Si goes to a terminal F that isn't bonded to that Al atom. In r²SCAN+rVV10 this path's own products lie 0.4 eV above the saddle. Once the gas had left, the ligand moved to another atom. In r²SCAN+rVV10 it is the leaving molecule's desorption (with any later settling of the surface), after the exchange, from the most strongly bound state that a separate search found, into which no path was calculated. Along the path alone it's 0.69 eV.", "r²SCAN+rVV10": 1.39, "HSE06-D3(BJ)": 1.29, "rev-vdW-DF2": 1.16, "RPBE": 1.05, "ωB97M-V": 1.36}, {"member": "α-AlF₃(01-12) at its sixfold site", "note": "F* + SiCl₃(CH₃) → Cl* + SiFCl₂(CH₃). Si goes to a terminal F of the same Al atom. The path starts after a move of one of the surface's F, whose barrier is unknown. No path was converged up to one of its minima, so a higher saddle may lie there. Its own record lists a doubt.", "r²SCAN+rVV10": 1.29, "HSE06-D3(BJ)": 1.21, "rev-vdW-DF2": 1.06, "RPBE": 0.94, "ωB97M-V": 1.28}, {"member": "α-AlF₃(01-12) with one added AlF₃ unit", "note": "F* + SiCl₃(CH₃) → Cl* + SiFCl₂(CH₃). Si goes to a terminal F of the same Al atom. Its own record lists a doubt. It counts from the gas bound at another site.", "r²SCAN+rVV10": 1.59, "HSE06-D3(BJ)": 1.59, "rev-vdW-DF2": 1.49, "RPBE": 1.39, "ωB97M-V": 1.6}, {"member": "α-cristobalite SiO₂(101) with 4.9 F per nm²", "note": "F* + SiCl₃(CH₃) → Cl* + SiFCl₂(CH₃). Si goes to a terminal F of the same Si atom.", "r²SCAN+rVV10": 2.07, "CCSD(T) on a cluster": 2.25, "HSE06-D3(BJ)": 2.1, "rev-vdW-DF2": 1.97, "RPBE": 2.49, "ωB97M-V": 2.06}, {"member": "β-Si₃N₄(0001) with 6.0 F and 6.0 NH per nm²", "note": "F* + SiCl₃(CH₃) → Cl* + SiFCl₂(CH₃). Si goes to a terminal F of the same Si atom. Its own record lists a doubt.", "r²SCAN+rVV10": 2.33, "CCSD(T) on a cluster": 2.47, "HSE06-D3(BJ)": 2.33, "rev-vdW-DF2": 2.25, "RPBE": 3.14, "ωB97M-V": 2.3}, {"member": "β-ZrF₄(-111)", "note": "F* + SiCl₃(CH₃) → Cl* + SiFCl₂(CH₃). Si goes to a terminal F of the same Zr atom.", "r²SCAN+rVV10": 0.97, "HSE06-D3(BJ)": 0.98, "rev-vdW-DF2": 0.94, "RPBE": 1.31, "ωB97M-V": 1.03}, {"member": "β-ZrF₄(100)", "note": "F* + SiCl₃(CH₃) → Cl* + SiFCl₂(CH₃). Si goes to a terminal F of the same Zr atom.", "r²SCAN+rVV10": 0.87, "HSE06-D3(BJ)": 0.88, "rev-vdW-DF2": 0.82, "RPBE": 1.38, "ωB97M-V": 0.9}, {"member": "β-ZrF₄(100) with one added ZrF₄ unit", "note": "F* + SiCl₃(CH₃) → Cl* + SiFCl₂(CH₃). Si goes to a terminal F of the same Zr atom. Its starting surface lies 0.1 eV above its lowest form. In r²SCAN+rVV10 it is the leaving molecule's desorption (with any later settling of the surface), after the exchange, from the most strongly bound state that was found, into which no path was calculated. Along the path alone it's 0.81 eV. Its own record lists a doubt.", "r²SCAN+rVV10": 0.92, "HSE06-D3(BJ)": 0.88, "rev-vdW-DF2": 0.74, "RPBE": 1.05, "ωB97M-V": 0.93}]}, {"quantity": "the saddle's energy from the gas, in eV", "methods_and_checks": [{"for": ["GaF₃(01-12) at its fivefold site", "HfF₄(100)", "InF₃(01-12)", "LaF₃(0001)", "LiF(100)", "MgF₂(110)", "ScF₃(100) at its fivefold site", "SnF₄(001)", "ZnF₂(110)", "amorphous AlOF", "amorphous Al₂O₃ with 7.2 F per nm²", "amorphous HfF₄", "amorphous HfO₂ with 6.7 F per nm²", "fluorinated bixbyite In₂O₃(111), with 3.4 F per nm²", "fluorinated monoclinic HfO₂(-111), with 18.3 F per nm²", "fluorinated monoclinic ZrO₂(-111), with 18.0 F per nm²", "fluorinated wurtzite ZnO(10-10), with 11.9 F per nm²", "fluorinated α-Al₂O₃(0001), with 10.2 F per nm²", "fluorinated α-Al₂O₃(0001), with 15.3 F per nm²", "α-AlF₃(01-12) at its fivefold site", "α-AlF₃(01-12) at its sixfold site", "α-AlF₃(01-12) with one added AlF₃ unit", "β-ZrF₄(-111)", "β-ZrF₄(100)", "β-ZrF₄(100) with one added ZrF₄ unit"], "about": "A model of a step in thermal atomic layer etching. Materials and reagents are varied systematically, so this pair needn't be a known or workable etch. A star marks what is bound to the surface. Each gas is the one written molecule, though some would condense or form dimers, as those of Al and Ga do strongly. Plane-wave PAW DFT on slabs in the DFT code, with no zero-point terms. A learned potential proposed the structures, r²SCAN+rVV10 converged them, and any other method is a single point on those. This sort missed our check against the temperatures at which chlorosilanes begin to exchange Cl for F on fluoride powders, which tests only an order. Over 14 cases, the path's highest point over the free reagent in r²SCAN+rVV10 put 16 of 22 like pairs (73%) in the measured order, where the mark was 75% and chance gives 50%. No other reagent or sort of surface was tested. Si(CH₃)₄, which doesn't react, lay above SiCl₄ on 5 of the 5 fluorides that have both values, where the mark was 5 of 6. No single step's measured barrier was found. RPBE has no dispersion term, so can put a state that dispersion binds, as it does a large adsorbed molecule, far too high. The methods' agreement is therefore also counted without it. A search with twice the effort and another seed led DFT to a highest saddle or a product over 0.1 eV lower in 8 of 28 repeated cases (by up to 1.19 eV), and to another sort of outcome in 3. On bare oxides alone, it found a lower one in 4 of 7. "}, {"for": ["amorphous SiO₂ with 4.1 F per nm²", "α-cristobalite SiO₂(101) with 4.9 F per nm²", "β-Si₃N₄(0001) with 6.0 F and 6.0 NH per nm²"], "about": "A model of a step in thermal atomic layer etching. Materials and reagents are varied systematically, so this pair needn't be a known or workable etch. A star marks what is bound to the surface. Each gas is the one written molecule, though some would condense or form dimers, as those of Al and Ga do strongly. Plane-wave PAW DFT on slabs in the DFT code, with no zero-point terms. A learned potential proposed the structures, r²SCAN+rVV10 converged them, and any other method is a single point on those. This sort missed our check against the temperatures at which chlorosilanes begin to exchange Cl for F on fluoride powders, which tests only an order. Over 14 cases, the path's highest point over the free reagent in r²SCAN+rVV10 put 16 of 22 like pairs (73%) in the measured order, where the mark was 75% and chance gives 50%. No other reagent or sort of surface was tested. Si(CH₃)₄, which doesn't react, lay above SiCl₄ on 5 of the 5 fluorides that have both values, where the mark was 5 of 6. No single step's measured barrier was found. RPBE has no dispersion term, so can put a state that dispersion binds, as it does a large adsorbed molecule, far too high. The methods' agreement is therefore also counted without it. A value “on a cluster” is a hybrid's on the slab, corrected to the named method on a cluster that is cut from it, and so isn't independent of that hybrid's. A search with twice the effort and another seed led DFT to a highest saddle or a product over 0.1 eV lower in 8 of 28 repeated cases (by up to 1.19 eV), and to another sort of outcome in 3. On bare oxides alone, it found a lower one in 4 of 7. "}], "members": [{"member": "GaF₃(01-12) at its fivefold site", "note": "F* + SiCl₃(CH₃) → Cl* + SiFCl₂(CH₃). Si goes to a terminal F that isn't bonded to that Ga atom. Once the gas had left, the ligand moved to another atom.", "r²SCAN+rVV10": -0.5, "HSE06-D3(BJ)": -0.34, "rev-vdW-DF2": -0.26, "RPBE": 0.89, "ωB97M-V": -0.45}, {"member": "HfF₄(100)", "note": "F* + SiCl₃(CH₃) → Cl* + SiFCl₂(CH₃). Si goes to a terminal F of the same Hf atom.", "r²SCAN+rVV10": 0.09, "HSE06-D3(BJ)": 0.13, "rev-vdW-DF2": 0.26, "RPBE": 1.32, "ωB97M-V": 0.08}, {"member": "InF₃(01-12)", "note": "F* + SiCl₃(CH₃) → Cl* + SiFCl₂(CH₃). Si goes to a bridging F of the same In atom.", "r²SCAN+rVV10": -0.22, "HSE06-D3(BJ)": -0.19, "rev-vdW-DF2": -0.1, "RPBE": 0.81, "ωB97M-V": -0.21}, {"member": "LaF₃(0001)", "note": "F* + SiCl₃(CH₃) → Cl* + SiFCl₂(CH₃). Si goes to a bridging F of the same La atom. Its own record lists a doubt.", "r²SCAN+rVV10": -0.38, "HSE06-D3(BJ)": -0.49, "rev-vdW-DF2": -0.18, "RPBE": 0.83, "ωB97M-V": -0.44}, {"member": "LiF(100)", "note": "F* + SiCl₃(CH₃) → Cl* + SiFCl₂(CH₃). Si goes to a bridging F of the same Li atom. In r²SCAN+rVV10 this path's own products lie 0.9 eV above the saddle. In r²SCAN+rVV10 another proposed path, which wasn't followed, has a saddle 0.2 eV lower. Its path ends far above the lowest product."}, {"member": "MgF₂(110)", "note": "F* + SiCl₃(CH₃) → Cl* + SiFCl₂(CH₃). Si goes to a bridging F that isn't bonded to that Mg atom. Once the gas had left, the ligand moved to another atom.", "r²SCAN+rVV10": -0.1, "HSE06-D3(BJ)": -0.17, "rev-vdW-DF2": 0.02, "RPBE": 0.96, "ωB97M-V": -0.11}, {"member": "ScF₃(100) at its fivefold site", "note": "F* + SiCl₃(CH₃) → Cl* + SiFCl₂(CH₃). Si goes to a terminal F that isn't bonded to that Sc atom. Its own record lists a doubt.", "r²SCAN+rVV10": -0.51, "HSE06-D3(BJ)": -0.45, "rev-vdW-DF2": -0.3, "RPBE": 0.85, "ωB97M-V": -0.55}, {"member": "SnF₄(001)", "note": "F* + SiCl₃(CH₃) → Cl* + SiFCl₂(CH₃). Si goes to a terminal F of the same Sn atom.", "r²SCAN+rVV10": 0.47, "HSE06-D3(BJ)": 0.59, "rev-vdW-DF2": 0.52, "RPBE": 1.56, "ωB97M-V": 0.5}, {"member": "ZnF₂(110)", "note": "F* + SiCl₃(CH₃) → Cl* + SiFCl₂(CH₃). Si goes to a bridging F that isn't bonded to that Zn atom.", "r²SCAN+rVV10": -0.24, "HSE06-D3(BJ)": -0.16, "rev-vdW-DF2": -0.07, "RPBE": 1.0, "ωB97M-V": -0.21}, {"member": "amorphous AlOF", "note": "F* + SiCl₃(CH₃) → Cl* + SiFCl₂(CH₃). Si goes to a bridging F of the same Al atom. Its starting surface lies 0.2 eV above its lowest form. Its own record lists a doubt.", "r²SCAN+rVV10": 0.43, "HSE06-D3(BJ)": 0.41, "rev-vdW-DF2": 0.54, "RPBE": 1.74, "ωB97M-V": 0.36}, {"member": "amorphous Al₂O₃ with 7.2 F per nm²", "note": "F* + SiCl₃(CH₃) → Cl* + SiFCl₂(CH₃). Si goes to a terminal F of the same Al atom. It's on the prepared surface, which can rebuild to a lower form. Its own record lists a doubt.", "r²SCAN+rVV10": -0.02, "HSE06-D3(BJ)": -0.07, "rev-vdW-DF2": 0.07, "RPBE": 0.81, "ωB97M-V": -0.01}, {"member": "amorphous HfF₄", "note": "F* + SiCl₃(CH₃) → Cl* + SiFCl₂(CH₃). Si goes to a terminal F of the same Hf atom. Its own record lists a doubt.", "r²SCAN+rVV10": -0.04, "HSE06-D3(BJ)": -0.02, "rev-vdW-DF2": 0.12, "RPBE": 1.07, "ωB97M-V": -0.01}, {"member": "amorphous HfO₂ with 6.7 F per nm²", "note": "F* + SiCl₃(CH₃) → Cl* + SiFCl₂(CH₃). Si goes to a terminal F of the same Hf atom. The whole face can rebuild to a lower form. Its starting surface lies 0.2 eV above its lowest form. Its own record lists a doubt.", "r²SCAN+rVV10": 0.07, "HSE06-D3(BJ)": 0.07, "rev-vdW-DF2": 0.25, "RPBE": 1.07, "ωB97M-V": 0.05}, {"member": "amorphous SiO₂ with 4.1 F per nm²", "note": "F* + SiCl₃(CH₃) → Cl* + SiFCl₂(CH₃). Si goes to a terminal F of the same Si atom. It's on the prepared surface, which can rebuild to a lower form. Its own record lists a doubt.", "r²SCAN+rVV10": 1.45, "CCSD(T) on a cluster": 1.65, "HSE06-D3(BJ)": 1.42, "rev-vdW-DF2": 1.45, "RPBE": 2.35, "ωB97M-V": 1.44}, {"member": "fluorinated bixbyite In₂O₃(111), with 3.4 F per nm²", "note": "F* + SiCl₃(CH₃) → Cl* + SiFCl₂(CH₃). Si goes to a bridging F of the same In atom. Its own record lists a doubt.", "r²SCAN+rVV10": 0.27, "HSE06-D3(BJ)": 0.19, "rev-vdW-DF2": 0.49, "RPBE": 1.71, "ωB97M-V": 0.24}, {"member": "fluorinated monoclinic HfO₂(-111), with 18.3 F per nm²", "note": "F* + SiCl₃(CH₃) → Cl* + SiFCl₂(CH₃). Si goes to a terminal F of the same Hf atom. In r²SCAN+rVV10 this path's own products lie 0.2 eV above the saddle. It's on the prepared surface, which can rebuild to a lower form. Its own record lists a doubt.", "r²SCAN+rVV10": 0.55, "HSE06-D3(BJ)": 0.5, "rev-vdW-DF2": 0.71, "RPBE": 1.89, "ωB97M-V": 0.48}, {"member": "fluorinated monoclinic ZrO₂(-111), with 18.0 F per nm²", "note": "F* + SiCl₃(CH₃) → Cl* + SiFCl₂(CH₃). Si goes to a terminal F that isn't bonded to that Zr atom. The path starts after a move of one of the surface's F, whose barrier is unknown. It's on the prepared surface, which can rebuild to a lower form. Its own record lists a doubt.", "r²SCAN+rVV10": 0.31, "HSE06-D3(BJ)": 0.26, "rev-vdW-DF2": 0.55, "RPBE": 2.23, "ωB97M-V": 0.19}, {"member": "fluorinated wurtzite ZnO(10-10), with 11.9 F per nm²", "note": "F* + SiCl₃(CH₃) → Cl* + SiFCl₂(CH₃). Si goes to a bridging F of the same Zn atom. It's on the prepared surface, which can rebuild to a lower form.", "r²SCAN+rVV10": -0.07, "HSE06-D3(BJ)": 0.0, "rev-vdW-DF2": 0.17, "RPBE": 1.23, "ωB97M-V": -0.02}, {"member": "fluorinated α-Al₂O₃(0001), with 10.2 F per nm²", "note": "F* + SiCl₃(CH₃) → Cl* + SiFCl₂(CH₃). Si goes to a terminal F of the same Al atom. It's on the prepared surface, which can rebuild to a lower form. Its own record lists a doubt.", "r²SCAN+rVV10": 0.05, "HSE06-D3(BJ)": 0.01, "rev-vdW-DF2": 0.15, "RPBE": 1.0, "ωB97M-V": 0.04}, {"member": "fluorinated α-Al₂O₃(0001), with 15.3 F per nm²", "note": "F* + SiCl₃(CH₃) → Cl* + SiFCl₂(CH₃). Si goes to a bridging F of the same Al atom. The path also pulls the metal atom from its site. No path was converged up to one of its minima, so a higher saddle may lie there. Its path ends far above the lowest product."}, {"member": "α-AlF₃(01-12) at its fivefold site", "note": "F* + SiCl₃(CH₃) → Cl* + SiFCl₂(CH₃). Si goes to a terminal F that isn't bonded to that Al atom. In r²SCAN+rVV10 this path's own products lie 0.4 eV above the saddle. Once the gas had left, the ligand moved to another atom.", "r²SCAN+rVV10": -0.57, "HSE06-D3(BJ)": -0.45, "rev-vdW-DF2": -0.35, "RPBE": 1.05, "ωB97M-V": -0.55}, {"member": "α-AlF₃(01-12) at its sixfold site", "note": "F* + SiCl₃(CH₃) → Cl* + SiFCl₂(CH₃). Si goes to a terminal F of the same Al atom. The path starts after a move of one of the surface's F, whose barrier is unknown. No path was converged up to one of its minima, so a higher saddle may lie there. Its path's highest saddle is another motion's."}, {"member": "α-AlF₃(01-12) with one added AlF₃ unit", "note": "F* + SiCl₃(CH₃) → Cl* + SiFCl₂(CH₃). Si goes to a terminal F of the same Al atom. Its own record lists a doubt.", "r²SCAN+rVV10": 0.77, "HSE06-D3(BJ)": 0.82, "rev-vdW-DF2": 0.84, "RPBE": 1.39, "ωB97M-V": 0.8}, {"member": "α-cristobalite SiO₂(101) with 4.9 F per nm²", "note": "F* + SiCl₃(CH₃) → Cl* + SiFCl₂(CH₃). Si goes to a terminal F of the same Si atom.", "r²SCAN+rVV10": 1.68, "CCSD(T) on a cluster": 1.86, "HSE06-D3(BJ)": 1.66, "rev-vdW-DF2": 1.66, "RPBE": 2.49, "ωB97M-V": 1.65}, {"member": "β-Si₃N₄(0001) with 6.0 F and 6.0 NH per nm²", "note": "F* + SiCl₃(CH₃) → Cl* + SiFCl₂(CH₃). Si goes to a terminal F of the same Si atom. Its own record lists a doubt.", "r²SCAN+rVV10": 1.91, "CCSD(T) on a cluster": 2.02, "HSE06-D3(BJ)": 1.84, "rev-vdW-DF2": 1.9, "RPBE": 3.14, "ωB97M-V": 1.85}, {"member": "β-ZrF₄(-111)", "note": "F* + SiCl₃(CH₃) → Cl* + SiFCl₂(CH₃). Si goes to a terminal F of the same Zr atom.", "r²SCAN+rVV10": 0.35, "HSE06-D3(BJ)": 0.34, "rev-vdW-DF2": 0.49, "RPBE": 1.31, "ωB97M-V": 0.39}, {"member": "β-ZrF₄(100)", "note": "F* + SiCl₃(CH₃) → Cl* + SiFCl₂(CH₃). Si goes to a terminal F of the same Zr atom.", "r²SCAN+rVV10": 0.16, "HSE06-D3(BJ)": 0.2, "rev-vdW-DF2": 0.32, "RPBE": 1.38, "ωB97M-V": 0.17}, {"member": "β-ZrF₄(100) with one added ZrF₄ unit", "note": "F* + SiCl₃(CH₃) → Cl* + SiFCl₂(CH₃). Si goes to a terminal F of the same Zr atom. Its starting surface lies 0.1 eV above its lowest form. Its own record lists a doubt.", "r²SCAN+rVV10": 0.06, "HSE06-D3(BJ)": 0.11, "rev-vdW-DF2": 0.21, "RPBE": 1.05, "ωB97M-V": 0.09}], "agreement": {"margin": 0.03, "all methods but RPBE and CCSD(T) on a cluster": {"on_each_member's_sign": {"agree": 20, "disagree": 3, "too_close_to_tell": 2}, "on_each_pair's_order": {"agree": 269, "disagree": 8, "too_close_to_tell": 23}}, "all methods": {"on_each_member's_sign": {"agree": 14, "disagree": 10, "too_close_to_tell": 1}, "on_each_pair's_order": {"agree": 236, "disagree": 38, "too_close_to_tell": 26}}, "HSE06-D3(BJ) against r²SCAN+rVV10": {"on_each_member's_sign": {"agree": 21, "disagree": 0, "too_close_to_tell": 4}, "on_each_pair's_order": {"agree": 279, "disagree": 5, "too_close_to_tell": 16}, "mean_difference": 0.0096, "mean_absolute_difference_as_percent_of_the_mean_size": 12.8, "mean_absolute_difference_in_changes_between_members_as_percent_of_their_mean_size": 11.7}, "rev-vdW-DF2 against r²SCAN+rVV10": {"on_each_member's_sign": {"agree": 21, "disagree": 2, "too_close_to_tell": 2}, "on_each_pair's_order": {"agree": 280, "disagree": 2, "too_close_to_tell": 18}, "mean_difference": 0.14, "mean_absolute_difference_as_percent_of_the_mean_size": 31.5, "mean_absolute_difference_in_changes_between_members_as_percent_of_their_mean_size": 12.8}, "ωB97M-V against r²SCAN+rVV10": {"on_each_member's_sign": {"agree": 22, "disagree": 0, "too_close_to_tell": 3}, "on_each_pair's_order": {"agree": 283, "disagree": 1, "too_close_to_tell": 16}, "mean_difference": -0.008, "mean_absolute_difference_as_percent_of_the_mean_size": 7.8, "mean_absolute_difference_in_changes_between_members_as_percent_of_their_mean_size": 7.2}, "RPBE against r²SCAN+rVV10": {"on_each_member's_sign": {"agree": 15, "disagree": 9, "too_close_to_tell": 1}, "on_each_pair's_order": {"agree": 243, "disagree": 34, "too_close_to_tell": 23}, "mean_difference": 1.17, "mean_absolute_difference_as_percent_of_the_mean_size": 258.7, "mean_absolute_difference_in_changes_between_members_as_percent_of_their_mean_size": 44.9}, "CCSD(T) on a cluster against r²SCAN+rVV10": {"on_each_member's_sign": {"agree": 3, "disagree": 0}, "on_each_pair's_order": {"agree": 3, "disagree": 0}, "mean_difference": 0.163, "mean_absolute_difference_as_percent_of_the_mean_size": 9.7, "mean_absolute_difference_in_changes_between_members_as_percent_of_their_mean_size": 19.6}}}, {"quantity": "the adsorption energy, in eV", "methods_and_checks": [{"for": ["GaF₃(01-12) at its fivefold site", "HfF₄(100)", "InF₃(01-12)", "LaF₃(0001)", "LiF(100)", "MgF₂(110)", "ScF₃(100) at its fivefold site", "SnF₄(001)", "ZnF₂(110)", "amorphous AlOF", "amorphous Al₂O₃ with 7.2 F per nm²", "amorphous HfF₄", "amorphous HfO₂ with 6.7 F per nm²", "fluorinated bixbyite In₂O₃(111), with 3.4 F per nm²", "fluorinated monoclinic HfO₂(-111), with 18.3 F per nm²", "fluorinated monoclinic ZrO₂(-111), with 18.0 F per nm²", "fluorinated wurtzite ZnO(10-10), with 11.9 F per nm²", "fluorinated α-Al₂O₃(0001), with 10.2 F per nm²", "fluorinated α-Al₂O₃(0001), with 15.3 F per nm²", "α-AlF₃(01-12) at its fivefold site", "α-AlF₃(01-12) at its sixfold site", "α-AlF₃(01-12) with one added AlF₃ unit", "β-ZrF₄(-111)", "β-ZrF₄(100)", "β-ZrF₄(100) with one added ZrF₄ unit"], "about": "A model of a step in thermal atomic layer etching. Materials and reagents are varied systematically, so this pair needn't be a known or workable etch. A star marks what is bound to the surface. Each gas is the one written molecule, though some would condense or form dimers, as those of Al and Ga do strongly. Plane-wave PAW DFT on slabs in the DFT code, with no zero-point terms. A learned potential proposed the structures, r²SCAN+rVV10 converged them, and any other method is a single point on those. This sort missed our check against the temperatures at which chlorosilanes begin to exchange Cl for F on fluoride powders, which tests only an order. Over 14 cases, the path's highest point over the free reagent in r²SCAN+rVV10 put 16 of 22 like pairs (73%) in the measured order, where the mark was 75% and chance gives 50%. No other reagent or sort of surface was tested. Si(CH₃)₄, which doesn't react, lay above SiCl₄ on 5 of the 5 fluorides that have both values, where the mark was 5 of 6. No single step's measured barrier was found. RPBE has no dispersion term, so can put a state that dispersion binds, as it does a large adsorbed molecule, far too high. The methods' agreement is therefore also counted without it. A search with twice the effort and another seed led DFT to a highest saddle or a product over 0.1 eV lower in 8 of 28 repeated cases (by up to 1.19 eV), and to another sort of outcome in 3. On bare oxides alone, it found a lower one in 4 of 7. "}, {"for": ["amorphous SiO₂ with 4.1 F per nm²", "α-cristobalite SiO₂(101) with 4.9 F per nm²", "β-Si₃N₄(0001) with 6.0 F and 6.0 NH per nm²"], "about": "A model of a step in thermal atomic layer etching. Materials and reagents are varied systematically, so this pair needn't be a known or workable etch. A star marks what is bound to the surface. Each gas is the one written molecule, though some would condense or form dimers, as those of Al and Ga do strongly. Plane-wave PAW DFT on slabs in the DFT code, with no zero-point terms. A learned potential proposed the structures, r²SCAN+rVV10 converged them, and any other method is a single point on those. This sort missed our check against the temperatures at which chlorosilanes begin to exchange Cl for F on fluoride powders, which tests only an order. Over 14 cases, the path's highest point over the free reagent in r²SCAN+rVV10 put 16 of 22 like pairs (73%) in the measured order, where the mark was 75% and chance gives 50%. No other reagent or sort of surface was tested. Si(CH₃)₄, which doesn't react, lay above SiCl₄ on 5 of the 5 fluorides that have both values, where the mark was 5 of 6. No single step's measured barrier was found. RPBE has no dispersion term, so can put a state that dispersion binds, as it does a large adsorbed molecule, far too high. The methods' agreement is therefore also counted without it. A value “on a cluster” is a hybrid's on the slab, corrected to the named method on a cluster that is cut from it, and so isn't independent of that hybrid's. A search with twice the effort and another seed led DFT to a highest saddle or a product over 0.1 eV lower in 8 of 28 repeated cases (by up to 1.19 eV), and to another sort of outcome in 3. On bare oxides alone, it found a lower one in 4 of 7. "}], "members": [{"member": "GaF₃(01-12) at its fivefold site", "note": "F* + SiCl₃(CH₃) → Cl* + SiFCl₂(CH₃). Once the gas had left, the ligand moved to another atom.", "r²SCAN+rVV10": -0.91, "HSE06-D3(BJ)": -0.8, "rev-vdW-DF2": -0.7, "RPBE": 0.3, "ωB97M-V": -0.85}, {"member": "HfF₄(100)", "note": "F* + SiCl₃(CH₃) → Cl* + SiFCl₂(CH₃).", "r²SCAN+rVV10": -0.77, "HSE06-D3(BJ)": -0.72, "rev-vdW-DF2": -0.54, "RPBE": 0.52, "ωB97M-V": -0.79}, {"member": "InF₃(01-12)", "note": "F* + SiCl₃(CH₃) → Cl* + SiFCl₂(CH₃).", "r²SCAN+rVV10": -0.57, "HSE06-D3(BJ)": -0.53, "rev-vdW-DF2": -0.41, "RPBE": 0.4, "ωB97M-V": -0.55}, {"member": "LaF₃(0001)", "note": "F* + SiCl₃(CH₃) → Cl* + SiFCl₂(CH₃). The gas is bound as an adduct, by its Si to the surface's F. Its own record lists a doubt.", "r²SCAN+rVV10": -0.64, "HSE06-D3(BJ)": -0.74, "rev-vdW-DF2": -0.38, "RPBE": 0.87, "ωB97M-V": -0.67}, {"member": "LiF(100)", "note": "F* + SiCl₃(CH₃) → Cl* + SiFCl₂(CH₃). Its own record lists a doubt.", "r²SCAN+rVV10": -0.4, "HSE06-D3(BJ)": -0.63, "rev-vdW-DF2": -0.3, "RPBE": 0.28, "ωB97M-V": -0.39}, {"member": "MgF₂(110)", "note": "F* + SiCl₃(CH₃) → Cl* + SiFCl₂(CH₃). Once the gas had left, the ligand moved to another atom.", "r²SCAN+rVV10": -0.94, "HSE06-D3(BJ)": -1.01, "rev-vdW-DF2": -0.78, "RPBE": 0.06, "ωB97M-V": -0.93}, {"member": "ScF₃(100) at its fivefold site", "note": "F* + SiCl₃(CH₃) → Cl* + SiFCl₂(CH₃). Its own record lists a doubt.", "r²SCAN+rVV10": -0.82, "HSE06-D3(BJ)": -0.83, "rev-vdW-DF2": -0.64, "RPBE": 0.16, "ωB97M-V": -0.82}, {"member": "SnF₄(001)", "note": "F* + SiCl₃(CH₃) → Cl* + SiFCl₂(CH₃).", "r²SCAN+rVV10": -0.41, "HSE06-D3(BJ)": -0.36, "rev-vdW-DF2": -0.27, "RPBE": 0.45, "ωB97M-V": -0.41}, {"member": "ZnF₂(110)", "note": "F* + SiCl₃(CH₃) → Cl* + SiFCl₂(CH₃).", "r²SCAN+rVV10": -1.04, "HSE06-D3(BJ)": -0.94, "rev-vdW-DF2": -0.8, "RPBE": 0.22}, {"member": "amorphous AlOF", "note": "F* + SiCl₃(CH₃) → Cl* + SiFCl₂(CH₃). Its starting surface lies 0.2 eV above its lowest form. Its own record lists a doubt.", "r²SCAN+rVV10": -0.68, "HSE06-D3(BJ)": -0.77, "rev-vdW-DF2": -0.56, "RPBE": 0.24, "ωB97M-V": -0.68}, {"member": "amorphous Al₂O₃ with 7.2 F per nm²", "note": "F* + SiCl₃(CH₃) → Cl* + SiFCl₂(CH₃). It's on the prepared surface, which can rebuild to a lower form. Its own record lists a doubt.", "r²SCAN+rVV10": -0.7, "HSE06-D3(BJ)": -0.81, "rev-vdW-DF2": -0.6, "RPBE": 0.11, "ωB97M-V": -0.73}, {"member": "amorphous HfF₄", "note": "F* + SiCl₃(CH₃) → Cl* + SiFCl₂(CH₃). Its own record lists a doubt.", "r²SCAN+rVV10": -0.65, "HSE06-D3(BJ)": -0.63, "rev-vdW-DF2": -0.47, "RPBE": 0.3, "ωB97M-V": -0.63}, {"member": "amorphous HfO₂ with 6.7 F per nm²", "note": "F* + SiCl₃(CH₃) → Cl* + SiFCl₂(CH₃). The whole face can rebuild to a lower form. Its starting surface lies 0.2 eV above its lowest form. Its own record lists a doubt.", "r²SCAN+rVV10": -0.78, "HSE06-D3(BJ)": -0.84, "rev-vdW-DF2": -0.59, "RPBE": 0.32, "ωB97M-V": -0.79}, {"member": "amorphous SiO₂ with 4.1 F per nm²", "note": "F* + SiCl₃(CH₃) → Cl* + SiFCl₂(CH₃). It's on the prepared surface, which can rebuild to a lower form. Its own record lists a doubt.", "r²SCAN+rVV10": -0.5, "CCSD(T) on a cluster": -0.53, "HSE06-D3(BJ)": -0.59, "rev-vdW-DF2": -0.42, "RPBE": 0.35, "ωB97M-V": -0.53}, {"member": "fluorinated bixbyite In₂O₃(111), with 3.4 F per nm²", "note": "F* + SiCl₃(CH₃) → Cl* + SiFCl₂(CH₃). Its own record lists a doubt.", "r²SCAN+rVV10": -0.84, "HSE06-D3(BJ)": -0.93, "rev-vdW-DF2": -0.64, "RPBE": 0.31, "ωB97M-V": -0.86}, {"member": "fluorinated monoclinic HfO₂(-111), with 18.3 F per nm²", "note": "F* + SiCl₃(CH₃) → Cl* + SiFCl₂(CH₃). It's on the prepared surface, which can rebuild to a lower form. Its own record lists a doubt.", "r²SCAN+rVV10": -0.49, "HSE06-D3(BJ)": -0.6, "rev-vdW-DF2": -0.37, "RPBE": 0.33, "ωB97M-V": -0.54}, {"member": "fluorinated monoclinic ZrO₂(-111), with 18.0 F per nm²", "note": "F* + SiCl₃(CH₃) → Cl* + SiFCl₂(CH₃). It's on the prepared surface, which can rebuild to a lower form. Its own record lists a doubt.", "r²SCAN+rVV10": -0.52, "HSE06-D3(BJ)": -0.64, "rev-vdW-DF2": -0.41, "RPBE": 0.33, "ωB97M-V": -0.57}, {"member": "fluorinated wurtzite ZnO(10-10), with 11.9 F per nm²", "note": "F* + SiCl₃(CH₃) → Cl* + SiFCl₂(CH₃). It's on the prepared surface, which can rebuild to a lower form.", "r²SCAN+rVV10": -0.61, "HSE06-D3(BJ)": -0.61, "rev-vdW-DF2": -0.43, "RPBE": 0.41, "ωB97M-V": -0.6}, {"member": "fluorinated α-Al₂O₃(0001), with 10.2 F per nm²", "note": "F* + SiCl₃(CH₃) → Cl* + SiFCl₂(CH₃). It's on the prepared surface, which can rebuild to a lower form. Its own record lists a doubt.", "r²SCAN+rVV10": -0.54, "HSE06-D3(BJ)": -0.56, "rev-vdW-DF2": -0.39, "RPBE": 0.47, "ωB97M-V": -0.56}, {"member": "fluorinated α-Al₂O₃(0001), with 15.3 F per nm²", "note": "F* + SiCl₃(CH₃) → Cl* + SiFCl₂(CH₃). Its own record lists a doubt.", "r²SCAN+rVV10": -0.33, "HSE06-D3(BJ)": -0.45, "rev-vdW-DF2": -0.29, "RPBE": 0.18, "ωB97M-V": -0.36}, {"member": "α-AlF₃(01-12) at its fivefold site", "note": "F* + SiCl₃(CH₃) → Cl* + SiFCl₂(CH₃). Once the gas had left, the ligand moved to another atom.", "r²SCAN+rVV10": -0.86, "HSE06-D3(BJ)": -0.8, "rev-vdW-DF2": -0.68, "RPBE": 0.24, "ωB97M-V": -0.84}, {"member": "α-AlF₃(01-12) at its sixfold site", "note": "F* + SiCl₃(CH₃) → Cl* + SiFCl₂(CH₃). Its own record lists a doubt.", "r²SCAN+rVV10": -0.86, "HSE06-D3(BJ)": -0.8, "rev-vdW-DF2": -0.68, "RPBE": 0.24, "ωB97M-V": -0.84}, {"member": "α-AlF₃(01-12) with one added AlF₃ unit", "note": "F* + SiCl₃(CH₃) → Cl* + SiFCl₂(CH₃). Its own record lists a doubt.", "r²SCAN+rVV10": -0.82, "HSE06-D3(BJ)": -0.77, "rev-vdW-DF2": -0.64, "RPBE": 0.32, "ωB97M-V": -0.8}, {"member": "α-cristobalite SiO₂(101) with 4.9 F per nm²", "note": "F* + SiCl₃(CH₃) → Cl* + SiFCl₂(CH₃).", "r²SCAN+rVV10": -0.39, "CCSD(T) on a cluster": -0.39, "HSE06-D3(BJ)": -0.44, "rev-vdW-DF2": -0.31, "RPBE": 0.23, "ωB97M-V": -0.4}, {"member": "β-Si₃N₄(0001) with 6.0 F and 6.0 NH per nm²", "note": "F* + SiCl₃(CH₃) → Cl* + SiFCl₂(CH₃). Its own record lists a doubt.", "r²SCAN+rVV10": -0.42, "CCSD(T) on a cluster": -0.44, "HSE06-D3(BJ)": -0.49, "rev-vdW-DF2": -0.35, "RPBE": 0.23, "ωB97M-V": -0.45}, {"member": "β-ZrF₄(-111)", "note": "F* + SiCl₃(CH₃) → Cl* + SiFCl₂(CH₃).", "r²SCAN+rVV10": -0.62, "HSE06-D3(BJ)": -0.64, "rev-vdW-DF2": -0.45, "RPBE": 0.49, "ωB97M-V": -0.64}, {"member": "β-ZrF₄(100)", "note": "F* + SiCl₃(CH₃) → Cl* + SiFCl₂(CH₃).", "r²SCAN+rVV10": -0.71, "HSE06-D3(BJ)": -0.69, "rev-vdW-DF2": -0.49, "RPBE": 0.56, "ωB97M-V": -0.73}, {"member": "β-ZrF₄(100) with one added ZrF₄ unit", "note": "F* + SiCl₃(CH₃) → Cl* + SiFCl₂(CH₃). Its starting surface lies 0.1 eV above its lowest form. Its own record lists a doubt.", "r²SCAN+rVV10": -0.75, "HSE06-D3(BJ)": -0.74, "rev-vdW-DF2": -0.52, "RPBE": 0.58, "ωB97M-V": -0.76}]}, {"quantity": "the reaction energy, in eV", "methods_and_checks": [{"for": ["GaF₃(01-12) at its fivefold site", "HfF₄(100)", "InF₃(01-12)", "LaF₃(0001)", "LiF(100)", "MgF₂(110)", "ScF₃(100) at its fivefold site", "SnF₄(001)", "ZnF₂(110)", "amorphous AlOF", "amorphous Al₂O₃ with 7.2 F per nm²", "amorphous HfF₄", "amorphous HfO₂ with 6.7 F per nm²", "fluorinated bixbyite In₂O₃(111), with 3.4 F per nm²", "fluorinated monoclinic HfO₂(-111), with 18.3 F per nm²", "fluorinated monoclinic ZrO₂(-111), with 18.0 F per nm²", "fluorinated wurtzite ZnO(10-10), with 11.9 F per nm²", "fluorinated α-Al₂O₃(0001), with 10.2 F per nm²", "fluorinated α-Al₂O₃(0001), with 15.3 F per nm²", "α-AlF₃(01-12) at its fivefold site", "α-AlF₃(01-12) at its sixfold site", "α-AlF₃(01-12) with one added AlF₃ unit", "β-ZrF₄(-111)", "β-ZrF₄(100)", "β-ZrF₄(100) with one added ZrF₄ unit"], "about": "A model of a step in thermal atomic layer etching. Materials and reagents are varied systematically, so this pair needn't be a known or workable etch. A star marks what is bound to the surface. Each gas is the one written molecule, though some would condense or form dimers, as those of Al and Ga do strongly. Plane-wave PAW DFT on slabs in the DFT code, with no zero-point terms. A learned potential proposed the structures, r²SCAN+rVV10 converged them, and any other method is a single point on those. This sort missed our check against the temperatures at which chlorosilanes begin to exchange Cl for F on fluoride powders, which tests only an order. Over 14 cases, the path's highest point over the free reagent in r²SCAN+rVV10 put 16 of 22 like pairs (73%) in the measured order, where the mark was 75% and chance gives 50%. No other reagent or sort of surface was tested. Si(CH₃)₄, which doesn't react, lay above SiCl₄ on 5 of the 5 fluorides that have both values, where the mark was 5 of 6. No single step's measured barrier was found. RPBE has no dispersion term, so can put a state that dispersion binds, as it does a large adsorbed molecule, far too high. The methods' agreement is therefore also counted without it. A search with twice the effort and another seed led DFT to a highest saddle or a product over 0.1 eV lower in 8 of 28 repeated cases (by up to 1.19 eV), and to another sort of outcome in 3. On bare oxides alone, it found a lower one in 4 of 7. "}, {"for": ["amorphous SiO₂ with 4.1 F per nm²", "α-cristobalite SiO₂(101) with 4.9 F per nm²", "β-Si₃N₄(0001) with 6.0 F and 6.0 NH per nm²"], "about": "A model of a step in thermal atomic layer etching. Materials and reagents are varied systematically, so this pair needn't be a known or workable etch. A star marks what is bound to the surface. Each gas is the one written molecule, though some would condense or form dimers, as those of Al and Ga do strongly. Plane-wave PAW DFT on slabs in the DFT code, with no zero-point terms. A learned potential proposed the structures, r²SCAN+rVV10 converged them, and any other method is a single point on those. This sort missed our check against the temperatures at which chlorosilanes begin to exchange Cl for F on fluoride powders, which tests only an order. Over 14 cases, the path's highest point over the free reagent in r²SCAN+rVV10 put 16 of 22 like pairs (73%) in the measured order, where the mark was 75% and chance gives 50%. No other reagent or sort of surface was tested. Si(CH₃)₄, which doesn't react, lay above SiCl₄ on 5 of the 5 fluorides that have both values, where the mark was 5 of 6. No single step's measured barrier was found. RPBE has no dispersion term, so can put a state that dispersion binds, as it does a large adsorbed molecule, far too high. The methods' agreement is therefore also counted without it. A value “on a cluster” is a hybrid's on the slab, corrected to the named method on a cluster that is cut from it, and so isn't independent of that hybrid's. A search with twice the effort and another seed led DFT to a highest saddle or a product over 0.1 eV lower in 8 of 28 repeated cases (by up to 1.19 eV), and to another sort of outcome in 3. On bare oxides alone, it found a lower one in 4 of 7. "}], "members": [{"member": "GaF₃(01-12) at its fivefold site", "note": "F* + SiCl₃(CH₃) → Cl* + SiFCl₂(CH₃). Once the gas had left, the ligand moved to another atom. A first search with the ligand held on the reacting atom put it 0.2 eV higher in r²SCAN+rVV10.", "r²SCAN+rVV10": -0.73, "HSE06-D3(BJ)": -0.73, "rev-vdW-DF2": -0.7, "RPBE": -0.57, "ωB97M-V": -0.76}, {"member": "HfF₄(100)", "note": "F* + SiCl₃(CH₃) → Cl* + SiFCl₂(CH₃).", "r²SCAN+rVV10": -0.28, "HSE06-D3(BJ)": -0.27, "rev-vdW-DF2": -0.22, "RPBE": -0.09, "ωB97M-V": -0.28}, {"member": "InF₃(01-12)", "note": "F* + SiCl₃(CH₃) → Cl* + SiFCl₂(CH₃).", "r²SCAN+rVV10": -0.84, "HSE06-D3(BJ)": -0.86, "rev-vdW-DF2": -0.81, "RPBE": -0.66, "ωB97M-V": -0.84}, {"member": "LaF₃(0001)", "note": "F* + SiCl₃(CH₃) → Cl* + SiFCl₂(CH₃). The surface after is in the lowest form that was found with the ligand on that atom, and not the path's own. Its own record lists a doubt.", "r²SCAN+rVV10": -0.67, "rev-vdW-DF2": -0.57, "RPBE": -0.38, "HSE06-D3(BJ)": -0.72, "ωB97M-V": -0.72}, {"member": "LiF(100)", "note": "F* + SiCl₃(CH₃) → Cl* + SiFCl₂(CH₃). The surface after is in the lowest form that was found with the ligand on that atom, and not the path's own. Its own record lists a doubt.", "r²SCAN+rVV10": -0.23, "rev-vdW-DF2": -0.1, "RPBE": 0.0, "HSE06-D3(BJ)": -0.32, "ωB97M-V": -0.25}, {"member": "MgF₂(110)", "note": "F* + SiCl₃(CH₃) → Cl* + SiFCl₂(CH₃). Once the gas had left, the ligand moved to another atom. A first search with the ligand held on the reacting atom put it 0.5 eV higher in r²SCAN+rVV10.", "r²SCAN+rVV10": -0.17, "HSE06-D3(BJ)": -0.19, "rev-vdW-DF2": -0.05, "RPBE": 0.08, "ωB97M-V": -0.18}, {"member": "ScF₃(100) at its fivefold site", "note": "F* + SiCl₃(CH₃) → Cl* + SiFCl₂(CH₃). Its own record lists a doubt.", "r²SCAN+rVV10": -0.48, "HSE06-D3(BJ)": -0.38, "rev-vdW-DF2": -0.34, "RPBE": -0.12, "ωB97M-V": -0.52}, {"member": "SnF₄(001)", "note": "F* + SiCl₃(CH₃) → Cl* + SiFCl₂(CH₃).", "r²SCAN+rVV10": -0.82, "HSE06-D3(BJ)": -0.85, "rev-vdW-DF2": -0.8, "RPBE": -0.66, "ωB97M-V": -0.87}, {"member": "ZnF₂(110)", "note": "F* + SiCl₃(CH₃) → Cl* + SiFCl₂(CH₃).", "r²SCAN+rVV10": -0.78, "HSE06-D3(BJ)": -0.72, "rev-vdW-DF2": -0.76, "RPBE": -0.53, "ωB97M-V": -0.79}, {"member": "amorphous AlOF", "note": "F* + SiCl₃(CH₃) → Cl* + SiFCl₂(CH₃). The surfaces before and after are each in the lowest form that was found with the ligand on that atom, and not the path's own. In that form, 1 of the surface's own O has changed site. That state's energy includes this, on which the methods can differ much. Any moves count from a rebuilt surface, 0.21 eV below the prepared one in r²SCAN+rVV10, in which the Al atom has 4 F and 2 O as neighbours. An O and an F have also traded sites about 5 Å from that atom, which gives 0.05 eV of that gain. Its own record lists a doubt.", "r²SCAN+rVV10": -0.24, "rev-vdW-DF2": -0.14, "RPBE": -0.05, "HSE06-D3(BJ)": -0.24, "ωB97M-V": -0.23}, {"member": "amorphous Al₂O₃ with 7.2 F per nm²", "note": "F* + SiCl₃(CH₃) → Cl* + SiFCl₂(CH₃). It's on the prepared surface, which can rebuild to a lower form. Its own record lists a doubt.", "r²SCAN+rVV10": -0.29, "HSE06-D3(BJ)": -0.29, "rev-vdW-DF2": -0.22, "RPBE": -0.16, "ωB97M-V": -0.3}, {"member": "amorphous HfF₄", "note": "F* + SiCl₃(CH₃) → Cl* + SiFCl₂(CH₃). Its own record lists a doubt.", "r²SCAN+rVV10": -0.34, "HSE06-D3(BJ)": -0.32, "rev-vdW-DF2": -0.25, "RPBE": -0.12, "ωB97M-V": -0.33}, {"member": "amorphous HfO₂ with 6.7 F per nm²", "note": "F* + SiCl₃(CH₃) → Cl* + SiFCl₂(CH₃). The whole face can rebuild to a lower form. The surfaces before and after are each in the lowest form that was found with the ligand on that atom, and not the path's own. Any moves count from a rebuilt surface, 0.21 eV below the prepared one in r²SCAN+rVV10, in which the Hf atom has 5 F and 1 O as neighbours. An O and an F beside that atom have traded sites. Its own record lists a doubt.", "r²SCAN+rVV10": -0.32, "rev-vdW-DF2": -0.29, "RPBE": -0.18, "HSE06-D3(BJ)": -0.38, "ωB97M-V": -0.32}, {"member": "amorphous SiO₂ with 4.1 F per nm²", "note": "F* + SiCl₃(CH₃) → Cl* + SiFCl₂(CH₃). It's on the prepared surface, which can rebuild to a lower form. Its own record lists a doubt.", "r²SCAN+rVV10": 0.05, "CCSD(T) on a cluster": 0.07, "HSE06-D3(BJ)": 0.05, "rev-vdW-DF2": 0.06, "RPBE": 0.08, "ωB97M-V": 0.04}, {"member": "fluorinated bixbyite In₂O₃(111), with 3.4 F per nm²", "note": "F* + SiCl₃(CH₃) → Cl* + SiFCl₂(CH₃). Its own record lists a doubt. ", "r²SCAN+rVV10": -0.91, "HSE06-D3(BJ)": -0.99, "rev-vdW-DF2": -0.83, "RPBE": -0.63, "ωB97M-V": -0.93}, {"member": "fluorinated monoclinic HfO₂(-111), with 18.3 F per nm²", "note": "F* + SiCl₃(CH₃) → Cl* + SiFCl₂(CH₃). It's on the prepared surface, which can rebuild to a lower form. The surface after is in the lowest form that was found with the ligand on that atom, and not the path's own. Its own record lists a doubt.", "r²SCAN+rVV10": -0.09, "rev-vdW-DF2": -0.05, "RPBE": 0.11, "HSE06-D3(BJ)": -0.14, "ωB97M-V": -0.12}, {"member": "fluorinated monoclinic ZrO₂(-111), with 18.0 F per nm²", "note": "F* + SiCl₃(CH₃) → Cl* + SiFCl₂(CH₃). It's on the prepared surface, which can rebuild to a lower form. Its own record lists a doubt.", "r²SCAN+rVV10": -0.12, "HSE06-D3(BJ)": -0.14, "rev-vdW-DF2": -0.07, "RPBE": 0.1, "ωB97M-V": -0.1}, {"member": "fluorinated wurtzite ZnO(10-10), with 11.9 F per nm²", "note": "F* + SiCl₃(CH₃) → Cl* + SiFCl₂(CH₃). It's on the prepared surface, which can rebuild to a lower form.", "r²SCAN+rVV10": -1.06, "HSE06-D3(BJ)": -1.06, "rev-vdW-DF2": -0.99, "RPBE": -0.87, "ωB97M-V": -1.03}, {"member": "fluorinated α-Al₂O₃(0001), with 10.2 F per nm²", "note": "F* + SiCl₃(CH₃) → Cl* + SiFCl₂(CH₃). It's on the prepared surface, which can rebuild to a lower form. Its own record lists a doubt.", "r²SCAN+rVV10": -0.32, "HSE06-D3(BJ)": -0.34, "rev-vdW-DF2": -0.26, "RPBE": -0.2, "ωB97M-V": -0.33}, {"member": "fluorinated α-Al₂O₃(0001), with 15.3 F per nm²", "note": "F* + SiCl₃(CH₃) → Cl* + SiFCl₂(CH₃). The surface after is in the lowest form that was found with the ligand on that atom, and not the path's own. Its own record lists a doubt.", "r²SCAN+rVV10": 0.63, "rev-vdW-DF2": 0.64, "RPBE": 0.85, "HSE06-D3(BJ)": 0.53, "ωB97M-V": 0.57}, {"member": "α-AlF₃(01-12) at its fivefold site", "note": "F* + SiCl₃(CH₃) → Cl* + SiFCl₂(CH₃). Once the gas had left, the ligand moved to another atom. A first search with the ligand held on the reacting atom put it 0.7 eV higher in r²SCAN+rVV10.", "r²SCAN+rVV10": -0.17, "HSE06-D3(BJ)": -0.17, "rev-vdW-DF2": -0.12, "RPBE": -0.03, "ωB97M-V": -0.19}, {"member": "α-AlF₃(01-12) at its sixfold site", "note": "F* + SiCl₃(CH₃) → Cl* + SiFCl₂(CH₃). Its own record lists a doubt.", "r²SCAN+rVV10": -0.17, "HSE06-D3(BJ)": -0.17, "rev-vdW-DF2": -0.12, "RPBE": -0.03, "ωB97M-V": -0.19}, {"member": "α-AlF₃(01-12) with one added AlF₃ unit", "note": "F* + SiCl₃(CH₃) → Cl* + SiFCl₂(CH₃). Its own record lists a doubt.", "r²SCAN+rVV10": -0.21, "HSE06-D3(BJ)": -0.19, "rev-vdW-DF2": -0.15, "RPBE": -0.15, "ωB97M-V": -0.22}, {"member": "α-cristobalite SiO₂(101) with 4.9 F per nm²", "note": "F* + SiCl₃(CH₃) → Cl* + SiFCl₂(CH₃).", "r²SCAN+rVV10": 0.02, "CCSD(T) on a cluster": 0.03, "HSE06-D3(BJ)": 0.0, "rev-vdW-DF2": 0.01, "RPBE": 0.07, "ωB97M-V": 0.0}, {"member": "β-Si₃N₄(0001) with 6.0 F and 6.0 NH per nm²", "note": "F* + SiCl₃(CH₃) → Cl* + SiFCl₂(CH₃). Its own record lists a doubt.", "r²SCAN+rVV10": 0.14, "CCSD(T) on a cluster": 0.11, "HSE06-D3(BJ)": 0.06, "rev-vdW-DF2": 0.12, "RPBE": 0.25, "ωB97M-V": 0.1}, {"member": "β-ZrF₄(-111)", "note": "F* + SiCl₃(CH₃) → Cl* + SiFCl₂(CH₃).", "r²SCAN+rVV10": -0.25, "HSE06-D3(BJ)": -0.22, "rev-vdW-DF2": -0.18, "RPBE": -0.1, "ωB97M-V": -0.21}, {"member": "β-ZrF₄(100)", "note": "F* + SiCl₃(CH₃) → Cl* + SiFCl₂(CH₃).", "r²SCAN+rVV10": -0.27, "HSE06-D3(BJ)": -0.24, "rev-vdW-DF2": -0.19, "RPBE": -0.07, "ωB97M-V": -0.23}, {"member": "β-ZrF₄(100) with one added ZrF₄ unit", "note": "F* + SiCl₃(CH₃) → Cl* + SiFCl₂(CH₃). The surfaces before and after are each in the lowest form that was found with the ligand on that atom, and not the path's own. Any moves count from a rebuilt surface, 0.06 eV below the prepared one in r²SCAN+rVV10, in which the Zr atom has 6 F as neighbours. r²SCAN+rVV10 chose those forms, and in rev-vdW-DF2, RPBE and HSE06-D3(BJ) the path's own starting surface is lower, and in RPBE the path's own product is lower. Its own record lists a doubt.", "r²SCAN+rVV10": -0.27, "rev-vdW-DF2": -0.19, "RPBE": -0.12, "HSE06-D3(BJ)": -0.23, "ωB97M-V": -0.22}], "agreement": {"margin": 0.03, "all methods but RPBE and CCSD(T) on a cluster": {"on_each_member's_sign": {"agree": 27, "disagree": 0, "too_close_to_tell": 1}, "on_each_pair's_order": {"agree": 313, "disagree": 6, "too_close_to_tell": 59}}, "all methods": {"on_each_member's_sign": {"agree": 21, "disagree": 3, "too_close_to_tell": 4}, "on_each_pair's_order": {"agree": 294, "disagree": 16, "too_close_to_tell": 68}}, "HSE06-D3(BJ) against r²SCAN+rVV10": {"on_each_member's_sign": {"agree": 27, "disagree": 0, "too_close_to_tell": 1}, "on_each_pair's_order": {"agree": 329, "disagree": 3, "too_close_to_tell": 46}, "mean_difference": -0.0118, "mean_absolute_difference_as_percent_of_the_mean_size": 8.7, "mean_absolute_difference_in_changes_between_members_as_percent_of_their_mean_size": 13.0}, "rev-vdW-DF2 against r²SCAN+rVV10": {"on_each_member's_sign": {"agree": 27, "disagree": 0, "too_close_to_tell": 1}, "on_each_pair's_order": {"agree": 337, "disagree": 0, "too_close_to_tell": 41}, "mean_difference": 0.0579, "mean_absolute_difference_as_percent_of_the_mean_size": 15.5, "mean_absolute_difference_in_changes_between_members_as_percent_of_their_mean_size": 11.7}, "ωB97M-V against r²SCAN+rVV10": {"on_each_member's_sign": {"agree": 27, "disagree": 0, "too_close_to_tell": 1}, "on_each_pair's_order": {"agree": 336, "disagree": 0, "too_close_to_tell": 42}, "mean_difference": -0.00929, "mean_absolute_difference_as_percent_of_the_mean_size": 6.1, "mean_absolute_difference_in_changes_between_members_as_percent_of_their_mean_size": 8.0}, "RPBE against r²SCAN+rVV10": {"on_each_member's_sign": {"agree": 21, "disagree": 3, "too_close_to_tell": 4}, "on_each_pair's_order": {"agree": 317, "disagree": 9, "too_close_to_tell": 52}, "mean_difference": 0.179, "mean_absolute_difference_as_percent_of_the_mean_size": 46.1, "mean_absolute_difference_in_changes_between_members_as_percent_of_their_mean_size": 21.0}, "CCSD(T) on a cluster against r²SCAN+rVV10": {"on_each_member's_sign": {"agree": 2, "disagree": 0, "too_close_to_tell": 1}, "on_each_pair's_order": {"agree": 2, "disagree": 0, "too_close_to_tell": 1}, "mean_difference": 0.0, "mean_absolute_difference_as_percent_of_the_mean_size": 28.6, "mean_absolute_difference_in_changes_between_members_as_percent_of_their_mean_size": 41.7}}}]}